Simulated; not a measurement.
{"material": "HfO2 with Mo on 12.5% of the cation sites and compensating vacancies on 6.25% of the cation sites, stress-free", "series": ["Fluorite oxides with 4 Mo on cation sites and 2 cation vacancies, in a cell of 32 formula units, stress-free: the host changes", "HfO2 with 2n Mo on cation sites and n cation vacancies, in a cell of 32 formula units, stress-free: the number n changes"], "method": "Plane-wave PAW DFT in our DFT code, with static nuclei, in a neutral periodic cell of 32 formula units, Hf26Mo4O64. Structures were searched with the learned potential PET-MAD, which also proposed the steps, and relaxed on r²SCAN+rVV10's forces at the k-point (¼, ¼, ¼). Values in r²SCAN, PBEsol and LDA are each relaxed again in that functional, on its own lattice, and HSE06's are single points on the r²SCAN+rVV10 structures. Energies, gaps and charges are taken on four k-points that include Γ, after a search for lower electronic states, which also tries spin in the main method, and in the others if the gap is narrow. A gap is between the last filled and the first empty level there, a defect's included. The smooth cutoff is centred at 570 eV, or 510 eV in HSE06. The cell's edges are free and its angles held, but for the monoclinic phase's own. The polar phase's long axis is a, its polar and spacer layers alternate along b, and its polar axis is c. Space groups are those of the pure oxides. Each phase was tested for a plateau by relaxing its atoms further, towards 0.001 eV/Å, and then its cell if they moved, and any fall of over 0.5 meV per formula unit was kept. The cations are in one fixed quasi-random arrangement. Coordinations are Hoppe's effective ones, with their weighted bond lengths. PET-MAD tried each compensating vacancy or guest anion on each site in turn, separately in each stress-free phase. The search for the tetragonal phase leans against forms in which Hf and Zr lose their eighth bond, and of two searches for a sevenfold phase, one that keeps it whole is preferred to one that half collapses. Two cells' levels are lined up by the mean electrostatic potential at their O atoms. There is no vibrational, surface or interface energy.", "known_errors": ["The checks against measurements give mean differences, for r²SCAN+rVV10 unless another method is named. Our marks were set beforehand. A value's is in brackets, and changes between compositions or stresses have to be within 50% of their size, with 80% going the right way.", "The polar phase's lattice constants, against measured ones of HfO2 with Ce, Y or Zr and of ZrO2: 0.6% off on 16 values (mark 1%). This met our marks.", "The HSE06 gap, against a film of Hf0.5Zr0.5O2: 6% too high on 1 value (mark 10%). This met our marks.", "The tetragonal phase's energy over the monoclinic's at 0 K, against the heats of that change in hot HfO2 and ZrO2: 28% too high on 2 values (mark 30%); the change is 98% off. This missed our marks.", "Whether the dopants with which one lab found a high remanent polarisation (Y, La, Sr, Ba, Nd, Sm and Er) favour polar over monoclinic HfO2, at 6.25%, more than those with a low one (Al, Ga, In, Mg, Co and Ni): 42 of 42 pairs go the right way. This met our marks. The order within either group wasn't tested.", "Which way HfO2's phases move with more Y, Sr, Ba, Mg or Ce, against experiment: 5 of 6 go the right way. This met our marks. The wrong one is Mg's.", "Other dopants weren't checked, nor the effects of vacancies or strain.", "VASP's r²SCAN+rVV10 differs by 6% on 23 energies (of 36 meV per formula unit on average).", "In undoped crystals, on 33 energies (of 47 meV per formula unit on average), the differences from the RPA are 6% for r²SCAN+rVV10, 33% for r²SCAN, 13% for PBEsol, 35% for LDA and 50% for HSE06.", "A doped cell's stress-free phases are searched twice, the second time harder. So a lower form may remain.", "Another quasi-random arrangement of the dopants changed 84 energies between phases by 24% on average, and 28 meV per formula unit at most."], "doubts": ["Some of these results are doubtful; see the notes after them."], "energy_over_the_polar_phase_meV_per_formula_unit": {"monoclinic (P2₁/c)": {"r²SCAN+rVV10": -46.7, "r²SCAN": -58.4, "PBEsol": -58.6, "LDA": -50.9, "HSE06": -66.0, "methods_agree_on_the_sign": "yes"}, "antipolar orthorhombic (Pbca)": {"r²SCAN+rVV10": 7.3, "r²SCAN": 19.5, "PBEsol": 7.4, "LDA": -4.8, "HSE06": 30.7, "methods_agree_on_the_sign": "no"}, "tetragonal (P4₂/nmc)": {"r²SCAN+rVV10": 1.2, "r²SCAN": 0.2, "PBEsol": -1.9, "LDA": -5.9, "HSE06": -7.3, "methods_agree_on_the_sign": "too close to tell"}, "non-polar orthorhombic (Pbcn)": {"r²SCAN+rVV10": 11.8, "r²SCAN": -24.4, "PBEsol": 8.9, "HSE06": -48.3, "methods_agree_on_the_sign": "no among these, but there is no value in LDA"}}, "lowest_of_these": {"r²SCAN+rVV10": "monoclinic", "r²SCAN": "monoclinic", "PBEsol": "monoclinic", "LDA": "monoclinic", "HSE06": "monoclinic"}, "r²SCAN+rVV10_over_the_polar_phase_in_two_other_quasi_random_arrangements_searched_once_meV_per_formula_unit": [{"monoclinic": -47.6, "antipolar": -6.7, "tetragonal": -18.5, "Pbcn": -10.3}, {"monoclinic": -31.2, "antipolar": 8.1, "tetragonal": 11.1, "Pbcn": -1.3}], "changes": {"from": "HfO2, stress-free", "the monoclinic (P2₁/c) phase's energy over the polar phase's, in meV per formula unit": {"r²SCAN+rVV10": -2.5, "r²SCAN": 3.3, "PBEsol": 2.2, "LDA": -1.3, "HSE06": 3.3, "methods_agree_on_the_sign": "no"}, "the antipolar orthorhombic (Pbca) phase's energy over the polar phase's, in meV per formula unit": {"r²SCAN+rVV10": 27.1, "r²SCAN": 35.5, "PBEsol": 24.1, "LDA": 13.8, "HSE06": 44.1, "methods_agree_on_the_sign": "yes"}, "the tetragonal (P4₂/nmc) phase's energy over the polar phase's, in meV per formula unit": {"r²SCAN+rVV10": -80.1, "r²SCAN": -82.5, "PBEsol": -77.2, "LDA": -74.2, "HSE06": -84.5, "methods_agree_on_the_sign": "yes"}, "the non-polar orthorhombic (Pbcn) phase's energy over the polar phase's, in meV per formula unit": {"r²SCAN+rVV10": -54.1, "r²SCAN": -44.8, "PBEsol": -53.7, "HSE06": -44.2, "methods_agree_on_the_sign": "yes among these, but there is no value in LDA"}, "the polar phase's gap, in eV": {"r²SCAN+rVV10": -2.51, "r²SCAN": -2.48, "PBEsol": -2.2, "LDA": -2.28, "HSE06": -2.66, "methods_agree_on_the_sign": "yes"}, "the polar phase's last filled and first empty levels, in eV": {"HSE06": [0.35, -2.32]}}, "phases": {"polar orthorhombic (Pca2₁)": {"search": "PET-MAD relaxed 239 starts, of which 164 kept this phase, and r²SCAN+rVV10 refined 9.", "r²SCAN+rVV10": {"a_b_c_A": [5.262, 4.993, 5.051], "volume_per_cation_site_A3": 33.18, "by_element": {"Mo": {"coordination": 4.7, "bond_A": 1.871, "bader_charge_e": 2.83}, "Hf": {"coordination": 6.5, "bond_A": 2.117, "bader_charge_e": 2.73}, "O": {"coordination": 2.9, "bond_A": 2.068, "bader_charge_e": -1.28}}, "mean_anion_shifts_from_fluorite_A": {"tetragonal_along_a": 0.377, "polar_along_c": 0.239, "antipolar_along_c": 0.3}, "rms_shift_from_the_pure_phase_A": 0.19}, "r²SCAN": {"a_b_c_A": [5.3, 5.008, 5.071]}, "PBEsol": {"a_b_c_A": [5.257, 4.998, 5.05]}, "LDA": {"a_b_c_A": [5.189, 4.956, 5.001]}, "gap_eV": {"r²SCAN+rVV10": 2.47, "r²SCAN": 2.5, "PBEsol": 2.18, "LDA": 2.09, "HSE06": 3.48}, "lowest_sites_found": [{"what": "cation vacancy", "bonded_sites": ["O", "O", "O", "O", "O", "O", "O"], "nearest_dopant_A": 3.4, "nearest_vacancy_A": 3.7}, {"what": "cation vacancy", "bonded_sites": ["O", "O", "O", "O", "O", "O", "O"], "nearest_dopant_A": 3.4, "nearest_vacancy_A": 3.7}]}, "monoclinic (P2₁/c)": {"search": "PET-MAD relaxed 171 starts, of which 170 kept this phase, and r²SCAN+rVV10 refined 4.", "r²SCAN+rVV10": {"a_b_c_A": [5.281, 5.055, 5.155], "angles_deg": [90.0, 90.0, 98.9], "volume_per_cation_site_A3": 33.99, "by_element": {"Mo": {"coordination": 4.5, "bond_A": 1.853, "bader_charge_e": 2.82}, "Hf": {"coordination": 6.6, "bond_A": 2.117, "bader_charge_e": 2.72}, "O": {"coordination": 2.9, "bond_A": 2.067, "bader_charge_e": -1.28}}}, "r²SCAN": {"a_b_c_A": [5.323, 5.081, 5.155], "angles_deg": [90.0, 90.0, 98.9]}, "PBEsol": {"a_b_c_A": [5.287, 5.063, 5.151], "angles_deg": [90.0, 90.0, 99.2]}, "LDA": {"a_b_c_A": [5.222, 5.014, 5.112], "angles_deg": [90.0, 90.0, 99.3]}, "gap_eV": {"r²SCAN+rVV10": 1.94, "r²SCAN": 2.02, "PBEsol": 1.7, "LDA": 1.6, "HSE06": 2.9}, "last_filled_and_first_empty_levels'_shifts_from_the_polar_phase_eV": {"HSE06": [0.05, -0.53]}, "lowest_sites_found": [{"what": "cation vacancy", "bonded_sites": ["O", "O", "O", "O", "O", "O", "O"], "nearest_dopant_A": 3.3, "nearest_vacancy_A": 3.9}, {"what": "cation vacancy", "bonded_sites": ["O", "O", "O", "O", "O", "O", "O"], "nearest_dopant_A": 3.3, "nearest_vacancy_A": 3.9}]}, "antipolar orthorhombic (Pbca)": {"search": "PET-MAD relaxed 171 starts, of which 171 kept this phase, and r²SCAN+rVV10 refined 7.", "r²SCAN+rVV10": {"a_b_c_A": [5.203, 4.946, 5.039], "volume_per_cation_site_A3": 32.42, "by_element": {"Mo": {"coordination": 5.3, "bond_A": 1.921, "bader_charge_e": 2.82}, "Hf": {"coordination": 6.7, "bond_A": 2.124, "bader_charge_e": 2.73}, "O": {"coordination": 3.1, "bond_A": 2.085, "bader_charge_e": -1.28}}}, "r²SCAN": {"a_b_c_A": [5.215, 4.964, 5.057]}, "PBEsol": {"a_b_c_A": [5.201, 4.948, 5.038]}, "LDA": {"a_b_c_A": [5.159, 4.904, 4.99]}, "gap_eV": {"r²SCAN+rVV10": 1.93, "r²SCAN": 1.95, "PBEsol": 1.68, "LDA": 1.67, "HSE06": 2.89}, "last_filled_and_first_empty_levels'_shifts_from_the_polar_phase_eV": {"HSE06": [-0.02, -0.61]}, "lowest_sites_found": [{"what": "cation vacancy", "bonded_sites": ["O", "O", "O", "O", "O", "O", "O"], "nearest_dopant_A": 3.4, "nearest_vacancy_A": 3.7}, {"what": "cation vacancy", "bonded_sites": ["O", "O", "O", "O", "O", "O", "O"], "nearest_dopant_A": 3.4, "nearest_vacancy_A": 3.7}]}, "tetragonal (P4₂/nmc)": {"search": "PET-MAD relaxed 247 starts, of which 182 kept this phase, and r²SCAN+rVV10 refined 16.", "r²SCAN+rVV10": {"a_b_c_A": [5.035, 5.053, 5.221], "volume_per_cation_site_A3": 33.21, "by_element": {"Mo": {"coordination": 4.8, "bond_A": 1.848, "bader_charge_e": 2.85}, "Hf": {"coordination": 6.7, "bond_A": 2.132, "bader_charge_e": 2.74}, "O": {"coordination": 2.9, "bond_A": 2.07, "bader_charge_e": -1.29}}, "rms_shift_from_the_pure_phase_A": 0.33, "share_of_Hf_and_Zr_with_eight_bonds_of_those_that_vacancies_allow": 0.5}, "r²SCAN": {"a_b_c_A": [5.051, 5.074, 5.28]}, "PBEsol": {"a_b_c_A": [5.035, 5.056, 5.219]}, "LDA": {"a_b_c_A": [4.99, 5.019, 5.156]}, "gap_eV": {"r²SCAN+rVV10": 2.43, "r²SCAN": 2.4, "PBEsol": 2.14, "LDA": 2.06, "HSE06": 3.43}, "last_filled_and_first_empty_levels'_shifts_from_the_polar_phase_eV": {"HSE06": [-0.13, -0.18]}, "lowest_sites_found": [{"what": "cation vacancy", "bonded_sites": ["O", "O", "O", "O", "O", "O", "O", "O"], "nearest_dopant_A": 3.6, "nearest_vacancy_A": 7.3}, {"what": "cation vacancy", "bonded_sites": ["O", "O", "O", "O", "O", "O", "O", "O"], "nearest_dopant_A": 3.6, "nearest_vacancy_A": 7.3}]}, "non-polar orthorhombic (Pbcn)": {"search": "PET-MAD relaxed 181 starts, of which 174 kept this phase, and r²SCAN+rVV10 refined 5.", "r²SCAN+rVV10": {"a_b_c_A": [5.702, 4.87, 5.183], "volume_per_cation_site_A3": 35.98, "by_element": {"Mo": {"coordination": 4.6, "bond_A": 1.853, "bader_charge_e": 2.86}, "Hf": {"coordination": 5.7, "bond_A": 2.071, "bader_charge_e": 2.73}, "O": {"coordination": 2.6, "bond_A": 2.028, "bader_charge_e": -1.29}}}, "r²SCAN": {"a_b_c_A": [5.744, 4.87, 5.21]}, "PBEsol": {"a_b_c_A": [5.718, 4.868, 5.188]}, "gap_eV": {"r²SCAN+rVV10": 2.73, "r²SCAN": 2.73, "PBEsol": 2.45, "HSE06": 3.73}, "last_filled_and_first_empty_levels'_shifts_from_the_polar_phase_eV": {"HSE06": [-0.26, -0.01]}, "lowest_sites_found": [{"what": "cation vacancy", "bonded_sites": ["O", "O", "O", "O", "O", "O"], "nearest_dopant_A": 3.3, "nearest_vacancy_A": 3.6}, {"what": "cation vacancy", "bonded_sites": ["O", "O", "O", "O", "O", "O"], "nearest_dopant_A": 3.3, "nearest_vacancy_A": 3.6}]}}, "r²SCAN+rVV10_structure_of_the_polar_phase": {"cell_A": [[10.523, 0.0, 0.0], [0.0, 9.987, 0.0], [0.0, 0.0, 10.102]], "fractional_positions": {"Mo": "0.0419 0.9968 0.9940; 0.2298 0.5132 0.2359; 0.5299 0.4978 0.5088; 0.4616 0.7685 0.7876", "Hf": "0.0240 0.0086 0.5058; 0.9828 0.2352 0.2475; 0.9853 0.2343 0.7459; 0.0147 0.5105 0.0004; 0.0185 0.5005 0.4990; 0.9790 0.7445 0.2511; 0.9950 0.7401 0.7465; 0.2357 0.0125 0.2485; 0.2666 0.2321 0.9883; 0.2593 0.2376 0.5102; 0.2279 0.5040 0.7609; 0.2560 0.7443 0.4948; 0.5190 0.0253 0.0047; 0.5104 0.0064 0.4940; 0.4888 0.2468 0.2515; 0.4768 0.2304 0.7500; 0.5133 0.5121 0.9903; 0.4651 0.7439 0.2376; 0.7340 0.0074 0.2467; 0.7380 0.0084 0.7537; 0.7715 0.2441 0.9957; 0.7668 0.2344 0.4995; 0.7293 0.5073 0.2451; 0.7449 0.5089 0.7503; 0.7615 0.7459 0.0001; 0.7729 0.7483 0.5056", "O": "0.1351 0.1445 0.1218; 0.1163 0.1451 0.3717; 0.1208 0.1562 0.6188; 0.1033 0.1449 0.8878; 0.0683 0.4107 0.1851; 0.1908 0.4122 0.4159; 0.0691 0.4055 0.6745; 0.1795 0.4041 0.9310; 0.1396 0.6325 0.1344; 0.1012 0.6425 0.3763; 0.1461 0.6345 0.6241; 0.1057 0.6328 0.8714; 0.0585 0.9174 0.1759; 0.1813 0.9089 0.4190; 0.0714 0.8921 0.6586; 0.1781 0.9180 0.9571; 0.3852 0.1224 0.1266; 0.3652 0.1139 0.3732; 0.3931 0.1132 0.6129; 0.3770 0.1042 0.8781; 0.3068 0.3555 0.1831; 0.4418 0.3588 0.4291; 0.3172 0.3402 0.6825; 0.4280 0.3436 0.9278; 0.3812 0.5891 0.1209; 0.3273 0.6215 0.3468; 0.3975 0.5825 0.5748; 0.3910 0.5952 0.8359; 0.3188 0.8521 0.1873; 0.4285 0.8346 0.4334; 0.3291 0.8031 0.6871; 0.4331 0.8463 0.9382; 0.6358 0.1498 0.1254; 0.6123 0.1434 0.3742; 0.6351 0.1286 0.6247; 0.6209 0.1516 0.8742; 0.5670 0.4071 0.1694; 0.6853 0.3996 0.4190; 0.5729 0.4008 0.6653; 0.6808 0.4160 0.9237; 0.6301 0.6482 0.1189; 0.5823 0.6173 0.3715; 0.6548 0.6178 0.6054; 0.6137 0.6597 0.8610; 0.5642 0.9141 0.1802; 0.6791 0.9045 0.4283; 0.5623 0.8872 0.6902; 0.6822 0.9170 0.9348; 0.8860 0.1053 0.1171; 0.8629 0.1058 0.3707; 0.8811 0.0983 0.6233; 0.8649 0.1095 0.8696; 0.8208 0.3451 0.1732; 0.9326 0.3372 0.4265; 0.8188 0.3393 0.6732; 0.9281 0.3507 0.9199; 0.8843 0.6095 0.1233; 0.8507 0.6104 0.3726; 0.8980 0.6072 0.6241; 0.8615 0.6175 0.8760; 0.8128 0.8396 0.1781; 0.9303 0.8448 0.4239; 0.8158 0.8365 0.6859; 0.9387 0.8584 0.9319"}}, "notes_on_the_results": {"doubts": ["The cell that is listed as tetragonal is so only on average. It has distorted with the cell's own period, and only 50% of the Hf and Zr that could have eight bonds keep them. An undistorted tetragonal phase would lie higher.", "In LDA, the Pbcn phase relaxed to a structure nearer to the polar phase. It ended 0.20 Å rms from the pure polar phase, with 1 atom over 0.7 Å from its sites, and 7% of the way to the monoclinic phase."]}, "run_times": ["one phase's search with PET-MAD, and its r²SCAN+rVV10 relaxations in our DFT code, 2 runs (94 atoms): 787 to 1,541 s each on 4 vCPUs (AMD EPYC).", "one phase's search with PET-MAD, and its r²SCAN+rVV10 relaxations in our DFT code, 18 runs (94 atoms): 616 to 3,595 s each on 8 vCPUs (AMD EPYC).", "tighter r²SCAN+rVV10 relaxations of the phases in our DFT code, 15 runs (94 atoms): 67 to 260 s each on 8 vCPUs (AMD EPYC, Intel Xeon).", "r²SCAN+rVV10 single points in our DFT code, with a search for lower electronic states and Bader charges (94 atoms): 1,608 s on 16 vCPUs (AMD EPYC).", "the phases, bands and saddle relaxed again in r²SCAN, in our DFT code, with steps from PET-MAD (94 atoms): 2,495 s on 8 vCPUs (AMD EPYC).", "tighter r²SCAN relaxations of the phases in our DFT code (94 atoms): 358 s on 8 vCPUs (AMD EPYC).", "r²SCAN single points in our DFT code, with a search for lower electronic states (94 atoms): 414 s on 16 vCPUs (AMD EPYC).", "the phases, bands and saddle relaxed again in PBEsol, in our DFT code, with steps from PET-MAD (94 atoms): 1,836 s on 8 vCPUs (AMD EPYC).", "tighter PBEsol relaxations of the phases in our DFT code (94 atoms): 318 s on 8 vCPUs (AMD EPYC).", "PBEsol single points in our DFT code, with a search for lower electronic states (94 atoms): 139 s on 16 vCPUs (AMD EPYC).", "the phases, bands and saddle relaxed again in LDA, in our DFT code, with steps from PET-MAD (94 atoms): 4,316 s on 8 vCPUs (AMD EPYC).", "tighter LDA relaxations of the phases in our DFT code (94 atoms): 241 s on 8 vCPUs (AMD EPYC).", "LDA single points in our DFT code, with a search for lower electronic states (94 atoms): 132 s on 16 vCPUs (AMD EPYC).", "HSE06 single points in our DFT code, with a search for lower electronic states (94 atoms): 102 s on one H200.", "r²SCAN+rVV10 single points in our DFT code, with a search for lower electronic states, 2 runs (94 atoms): 177 to 200 s each on 16 vCPUs (AMD EPYC).", "HSE06 single points in our DFT code, with a search for lower electronic states, 2 runs (94 atoms): 17 to 110 s each on one H100."]}